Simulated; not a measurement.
{"formula": "SbO2F", "space_group": "Cc", "property": "point defect", "of": {"defect": "F vacancy"}, "method": {"name": "r²SCAN supercell at one k-point, searched from several starting structures in PBEsol, corrected for its size, and set against HSE06's band edges", "program": "VASP 6.6.1, with our DFT code for the band edges and the permittivity, and pydefect 0.10.1 for the correction", "known_error": "Seven anion vacancies' levels were 0.6 eV from measured ones on average; formation energies were 0.5 eV off for Schottky and Frenkel pairs, nearly all in halides, and a like calculation of neutral oxygen vacancies was 0.8 eV off."}, "notes": ["Charges from +1 to −1 were calculated, in a supercell of 64 atoms whose images lie 10.1 Å apart. There, at one mean-value k-point, away from Γ, VASP relaxed seven defect structures with PBEsol, and then, with r²SCAN, the best at each charge that the defect held. A relaxation stops, often at its first step in the second functional, once it is predicted to gain under 4 meV more in the first or 8 meV in the second, and that gain is counted. One that runs out of steps may have up to 50 meV left. The size correction (after Kumagai and Oba) uses a static permittivity of 8.8 to 14.1 by axis.", "The remaining notes are on the crystal's structure and ground state.", "The gap in r²SCAN is typically 20 to 30% too narrow, by our tests."], "caution": "Some of these results are doubtful; see the notes after them.", "structure": {"cell": {"a": 8.618, "b": 5.17, "c": 5.468, "beta": 124.58}, "sites": [["Sb", "4a", 0, 0.2185, 0], ["O", "4a", 0.0665, 0.0781, 0.7489], ["O", "4a", 0.2403, 0.3804, 0.2622], ["F", "4a", 0.4315, 0.0559, 0.7495]], "relaxed_in": "r²SCAN", "starting_structure": "a calculated one from the Materials Project"}, "values": {"host_band_gap_eV": 3.23, "stable_charges": [1, 0], "further_charges_may_be_stable": true, "transition_levels": [{"charges": "+1/0", "above_valence_band_eV": null, "below_conduction_band_eV": null}], "formation_energy_with_fermi_level_at_valence_band_top_eV": {"+1": -0.53, "0": null, "-1": 5.64}, "formation_energy_with_fermi_level_in_mid_gap_eV": 1.09, "growth_for_these_energies": {"chemical_potentials_from_elements_at_0_K_eV": {"F": -2.05}, "in_equilibrium_with": ["the phases into which the crystal would decompose, in its place", "solid Sb₂O₅", "solid SbOF₃ (structure by analogy)", "solid SbF₄ from the Materials Project"]}, "unpaired_electrons": {"+1": 0, "0": 1}}, "ground_state": {"method": "r²SCAN", "program": "our DFT code", "energy_above_hull_meV_per_atom": 24, "magnetic_order": "none"}, "notes_on_the_results": {"notes": ["Aligned by the mean electrostatic potential, HSE06's valence-band top lies 0.92 eV below r²SCAN's, and its conduction-band bottom 0.24 eV above r²SCAN's, whose gap is 2.08 eV with the supercell's settings. These values leave out spin–orbit coupling, which hardly changes the ground state's gap. Unless it is said below, a deep level stays put while those edges move, so its depth changes by that edge's shift.", "It isn't known whether the defect can turn negative.", "At a charge of +1, its 2 nearest Sb (at first 2.09 to 2.12 Å away) move about 0.25 Å outwards. At a charge of 0 the defect has the localised electron. 30% of its orbital is on one Sb, with 38% in all on three O nearby. The Sb's 4 bonds to O, of 1.87 to 1.91 Å, lengthen by between 0.02 and 0.09 Å, and its bond to F, of 2.09 Å, lengthens by 0.23 Å. At one O, the angle between its two bonds closes from 143° to 130°. Another bond of 2.12 Å, between one F and one Sb, shortens by 0.15 Å.", "At a charge of −1 it or the atoms near it can rearrange, but the best such structure that was found misses being stable by 0.41 eV where it comes nearest: its 2 nearest Sb (at first 2.09 to 2.12 Å away) move by up to 0.2 Å inwards.", "By these energies the crystal can't form from F₂ and O₂ at 1000 K and 1 bar (−1.09 eV for F and −1.10 eV for O), so, of the growths that its competing phases allow, the one that needs the least of those gases is taken, whether or not it is the best. These energies put the crystal 7 meV per atom above its competing phases of other formulas, which is within the functional's error, so it is taken as level with them, which narrows the chemical potentials' range or fixes them.", "The following capture's numbers are only for information, and aren't settled, since the energy of one of its two charges isn't. At a charge of 0 the defect can capture a hole from the valence-band top, which frees 2.53 eV. The atoms then move, by 3.6 amu^½ Å in mass-weighted distance, and give 1.19 eV to phonons, so the emission peaks at 1.34 eV. Of that relaxation, 0.35 eV is the correction for the cell's size, mostly for the ions' polarisation beyond it. The motion and its forces are only those within the cell. By the forces that set off that motion, the phonons' mean energy is 56 meV, and so the Huang–Rhys factor is 21. That makes the band 0.61 eV wide at half its height in the cold, and 0.68 eV at 300 K. The two states' parabolas cross 0.37 eV up, which is the classical barrier to capture without light. Any error in HSE06's gap passes into these energies.", "At a charge of 0 the electron is loosely trapped. In our tests such ones came out up to 1.1 eV deeper than in HSE06, so that charge's energy and levels aren't settled.", "These numbers aren't settled, and are only for information. With the Fermi level at the valence-band top, the formation energy came out at 2.00 eV at a charge of 0. A localised carrier's energy is from an orbital of the distorted cell without it, and moves with its band edge from r²SCAN to HSE06. Counted from the valence-band top, the runs put the level (+1/0) at 2.53 eV.", "With the Fermi level less than 0.53 eV above the valence-band top its energy is below zero, so it would form until it had pushed the Fermi level back.", "HSE06 often makes so wide a gap too narrow, by a few tenths of an eV or, in the widest, by over 2 eV, so levels may lie further from one edge or both than is given, and one just inside the true gap may be missed. The edges' error also passes into the formation energies of charged states, and of those with a shallow or localised carrier.", "The remaining notes are on the crystal's structure and ground state.", "The crystal lies 24 meV per atom above another structure of this formula, one from our own calculations in space group P2_1/c, whose strongest bonds, judged by their lengths, form layers."]}, "run_times": {"this_property": ["Our DFT code, r²SCAN single point (8 atoms, 100 k-points): 8 s on 4 vCPUs (Intel Xeon 6975P-C).", "Our DFT code, HSE06 single point with band energies (8 atoms, 100 k-points, bands at 2 k-points): 24 s on 16 vCPUs (Intel Xeon).", "Our DFT code, r²SCAN single point with band energies (8 atoms, 196 k-points, bands at 4 k-points): 11 s on 4 vCPUs (Intel Xeon).", "Our DFT code, r²SCAN DFPT Γ-point phonons, permittivity and Born charges with their ground state (8 atoms, 144 k-points, further k-points of its own for the field's response): 36 s on 16 vCPUs (Intel Xeon).", "pydefect, finite-size charge corrections, 12 runs: 2 to 3 s each on 4 vCPUs (AMD EPYC), summing to 27 s.", "Its runs, timed or not, include those on the perfect crystal, and any on an element, but not those behind its hull of competing phases."]}}